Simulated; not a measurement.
{"material": "amorphous Nb₀.₉Si₀.₁O₂.₄₅ on 4H-SiC", "family": "amorphous insulators on GaN and silicon carbide", "design": {"channel": "4H-SiC", "host": "Nb", "guest": "Si", "share": 0.1, "nitrogen": 0}, "what": "one cell of amorphous Nb₀.₉Si₀.₁O₂.₄₅", "formula": "Nb26O71Si3", "method": "Quenched from the melt with the learned potential PET-MAD, which also gave the vibrations, and relaxed with its cell in r²SCAN (our DFT code). The gap with vibrations is from one snapshot, so its difference from the gap at rest is noisy. A gap is at Γ. It passes over one filled level for every 20 anions, and up to as many empty ones that are spread over fewer than ten atoms. Our DFT code is version 0.2.0, and VASP is version 6.6.1, in our patched build r10. PET-MAD gives forces in two ways, as the gradient of its energy and by a quicker direct prediction, which needn't agree with it. This cell was quenched with the gradient, and the glasses in the method's own check against measurements with the direct forces. The optical permittivity is from r²SCAN in VASP.", "check_against_measurements": {"summary": "Barriers for holes were compared with 18 photoemission values from three groups, mostly of simple oxides on GaN. A change of insulator within one group's values was 0.63 eV off, against 1.03 eV for predicting no change, but among the metal oxides alone it was hardly better than predicting no change. Barriers for electrons failed the same check (1.6 eV off, no better than no change), and oxynitrides, the interface's own dipole and the other properties are unchecked.", "properties": {"barrier for holes": {"bar": "missed, with an error in a change of 0.63 eV, where 0.5 was allowed and predicting no change gives 1.03", "least_change_taken_as_resolved": "0.65 eV"}}, "failed": {"barrier for electrons": "an error in a change of 1.63 eV, against a bar of 0.50 and 1.60 for predicting no change"}}, "known_limit": "Against 12 measured cases on GaN and SiC, ten of this method's conduction edges were within about 0.8 eV, as often high as low. MgO's was about 3 eV too low, and that of an oxide of Al and Ti 1.5 eV too high. So a change in the barrier for electrons between insulators was no better than predicting none.", "caveats": ["By our own rule, a cell is partly crystallised if its cations' strongest Bragg peak is over half a perfect crystal's. Glassy ones have 0.15 to 0.4 of it, and some lie between.", "The hybrid's gaps of these glasses can miss those of real films by about 2 eV either way. Silica's is 9.9 eV against a measured 8.9 (Afanas'ev and Stesmans, 2000), and MgO's barriers on GaN are 2.3 eV for holes and 0.1 for electrons, against a measured 1.2 and 2.8 (Supardan and colleagues, 2019)."], "quench_ps": 13.8, "partly_crystallised": false, "density_g_cm3": 3.674, "optical_permittivity_zz": 3.94, "gap_ev": {"r2scan": 3.371, "hse06": 4.375, "dielectric_dependent_pbe0": 5.17, "dielectric_dependent_pbe0_with_vibrations": 5.094}, "cations": {"Nb": {"anions_around": 5.385, "median_bond_angstrom": 1.945}, "Si": {"anions_around": 4.0, "median_bond_angstrom": 1.613}}, "largest_force_left_ev_angstrom": 0.031, "structure_from_learned_potential": {"lattice_angstrom": [[11.969, 0.0, 0.0], [0.0, 11.969, 0.0], [0.0, 0.0, 11.969]], "sites_fractional": [["O", 0.7461, 0.9067, 0.2502], ["Nb", 0.1694, 0.8025, 0.8646], ["Nb", 0.5505, 0.6837, 0.8343], ["Nb", 0.8028, 0.3613, 0.0832], ["O", 0.8934, 0.5024, 0.0811], ["O", 0.4137, 0.5291, 0.2188], ["O", 0.7912, 0.7969, 0.4972], ["Nb", 0.8762, 0.9697, 0.307], ["Nb", 0.9339, 0.0017, 0.8135], ["O", 0.3674, 0.2343, 0.9149], ["O", 0.4363, 0.1863, 0.4451], ["O", 0.126, 0.6855, 0.9668], ["Nb", 0.3667, 0.9464, 0.6853], ["Nb", 0.4058, 0.2317, 0.0794], ["O", 0.8867, 0.2539, 0.5473], ["O", 0.7366, 0.1963, 0.707], ["O", 0.2074, 0.2286, 0.4718], ["O", 0.4547, 0.1138, 0.6664], ["Nb", 0.979, 0.5989, 0.7337], ["O", 0.2553, 0.4034, 0.3536], ["Nb", 0.5358, 0.5069, 0.0914], ["Nb", 0.7691, 0.8288, 0.6564], ["O", 0.8627, 0.0352, 0.4444], ["O", 0.6735, 0.1643, 0.4791], ["O", 0.9885, 0.8615, 0.3014], ["O", 0.9603, 0.2954, 0.0733], ["O", 0.8453, 0.4422, 0.6933], ["O", 0.2856, 0.8259, 0.7637], ["O", 0.0811, 0.9259, 0.8442], ["Nb", 0.7333, 0.1697, 0.8712], ["O", 0.4449, 0.927, 0.3493], ["O", 0.9079, 0.0845, 0.2086], ["Si", 0.6575, 0.647, 0.3128], ["O", 0.6559, 0.7562, 0.7278], ["O", 0.7819, 0.1895, 0.0318], ["O", 0.1963, 0.6134, 0.3216], ["O", 0.4876, 0.891, 0.6323], ["Nb", 0.5812, 0.9145, 0.2558], ["O", 0.0873, 0.7066, 0.7516], ["O", 0.4404, 0.6425, 0.7554], ["O", 0.4124, 0.0734, 0.06], ["O", 0.6629, 0.4307, 0.0457], ["Nb", 0.9328, 0.3983, 0.5618], ["O", 0.3809, 0.6848, 0.41], ["O", 0.0336, 0.6686, 0.1653], ["O", 0.606, 0.0684, 0.2913], ["Nb", 0.0908, 0.7265, 0.2966], ["O", 0.6048, 0.3582, 0.3878], ["O", 0.096, 0.141, 0.0753], ["Nb", 0.8603, 0.6584, 0.4609], ["O", 0.8799, 0.8495, 0.7616], ["O", 0.7795, 0.3368, 0.2215], ["O", 0.4956, 0.2396, 0.2131], ["O", 0.7265, 0.9746, 0.6223], ["O", 0.7938, 0.664, 0.3185], ["O", 0.0609, 0.3912, 0.4653], ["O", 0.3374, 0.288, 0.6841], ["O", 0.1211, 0.4457, 0.0686], ["O", 0.5174, 0.6115, 0.9834], ["Nb", 0.5608, 0.2072, 0.3592], ["O", 0.5456, 0.3435, 0.7736], ["O", 0.2799, 0.8609, 0.9846], ["O", 0.9281, 0.0592, 0.6746], ["O", 0.8531, 0.4966, 0.4723], ["O", 0.626, 0.578, 0.2044], ["Nb", 0.1081, 0.2886, 0.1303], ["Nb", 0.0296, 0.5672, 0.0358], ["Nb", 0.9377, 0.1114, 0.0478], ["O", 0.6353, 0.5794, 0.4293], ["O", 0.9315, 0.9702, 0.0012], ["Nb", 0.786, 0.12, 0.5739], ["O", 0.0891, 0.2807, 0.2836], ["O", 0.5104, 0.8244, 0.9059], ["Nb", 0.3266, 0.1861, 0.5716], ["O", 0.5225, 0.8974, 0.118], ["Nb", 0.457, 0.2191, 0.7911], ["O", 0.9645, 0.561, 0.8842], ["O", 0.0089, 0.6809, 0.4298], ["Nb", 0.6914, 0.4196, 0.7494], ["O", 0.0469, 0.4875, 0.6548], ["O", 0.6623, 0.5521, 0.8145], ["Nb", 0.3355, 0.8319, 0.4055], ["O", 0.3952, 0.0074, 0.8421], ["O", 0.2879, 0.8713, 0.541], ["O", 0.7723, 0.0201, 0.8498], ["O", 0.2684, 0.2672, 0.1346], ["O", 0.2564, 0.0614, 0.6239], ["O", 0.4495, 0.3839, 0.0468], ["Si", 0.1539, 0.3257, 0.3966], ["O", 0.633, 0.4374, 0.5948], ["O", 0.757, 0.3365, 0.8718], ["O", 0.8679, 0.6647, 0.6359], ["Nb", 0.3433, 0.5354, 0.3508], ["Si", 0.5806, 0.4618, 0.4737], ["Nb", 0.4167, 0.9315, 0.9776], ["O", 0.4446, 0.4781, 0.4622], ["O", 0.9385, 0.1496, 0.8837], ["O", 0.5807, 0.1565, 0.8869], ["O", 0.2116, 0.833, 0.306], ["O", 0.593, 0.7645, 0.3145]]}, "structure_after_r2scan": {"lattice_angstrom": [[12.171, -0.133, -0.154], [-0.133, 11.661, 0.057], [-0.154, 0.057, 11.583]], "sites_fractional": [["O", 0.7402, 0.9141, 0.2439], ["Nb", 0.186, 0.8068, 0.8741], ["Nb", 0.5555, 0.6869, 0.8317], ["Nb", 0.7897, 0.3447, 0.0725], ["O", 0.8835, 0.4819, 0.0658], ["O", 0.3907, 0.5075, 0.2015], ["O", 0.8106, 0.8103, 0.4824], ["Nb", 0.8655, 0.9529, 0.327], ["Nb", 0.9446, 0.9963, 0.8305], ["O", 0.3565, 0.2339, 0.9031], ["O", 0.4685, 0.2163, 0.4205], ["O", 0.1319, 0.6775, 0.9652], ["Nb", 0.3785, 0.9233, 0.6572], ["Nb", 0.3949, 0.2477, 0.0701], ["O", 0.9001, 0.247, 0.5755], ["O", 0.7307, 0.1901, 0.7215], ["O", 0.223, 0.2154, 0.4626], ["O", 0.4591, 0.0856, 0.6419], ["Nb", 0.9662, 0.652, 0.742], ["O", 0.2591, 0.4258, 0.3999], ["Nb", 0.5293, 0.5117, 0.0961], ["Nb", 0.7739, 0.83, 0.6482], ["O", 0.8625, 0.037, 0.4607], ["O", 0.6938, 0.1896, 0.4693], ["O", 0.975, 0.8477, 0.3125], ["O", 0.9436, 0.285, 0.1077], ["O", 0.8218, 0.4154, 0.7042], ["O", 0.2928, 0.8222, 0.7664], ["O", 0.0935, 0.9292, 0.8566], ["Nb", 0.7117, 0.1393, 0.8785], ["O", 0.4368, 0.9431, 0.3238], ["O", 0.9194, 0.0709, 0.2329], ["Si", 0.6495, 0.669, 0.3255], ["O", 0.667, 0.7483, 0.722], ["O", 0.7832, 0.1571, 0.0385], ["O", 0.1912, 0.6153, 0.3054], ["O", 0.4997, 0.8602, 0.6336], ["Nb", 0.5757, 0.9318, 0.25], ["O", 0.0947, 0.7302, 0.7413], ["O", 0.4478, 0.6336, 0.7528], ["O", 0.4068, 0.0864, 0.0624], ["O", 0.6665, 0.4456, 0.0792], ["Nb", 0.9366, 0.4013, 0.5858], ["O", 0.3766, 0.7139, 0.3472], ["O", 0.0108, 0.6684, 0.1627], ["O", 0.6122, 0.0848, 0.2836], ["Nb", 0.0822, 0.7223, 0.2995], ["O", 0.617, 0.3933, 0.3886], ["O", 0.0928, 0.142, 0.0942], ["Nb", 0.854, 0.6499, 0.4514], ["O", 0.8927, 0.8246, 0.7576], ["O", 0.7359, 0.2877, 0.2202], ["O", 0.5056, 0.2706, 0.1949], ["O", 0.7195, 0.9743, 0.6218], ["O", 0.7834, 0.6685, 0.3048], ["O", 0.0737, 0.377, 0.5103], ["O", 0.3562, 0.2628, 0.6566], ["O", 0.1002, 0.444, 0.0571], ["O", 0.5258, 0.6298, 0.9934], ["Nb", 0.6149, 0.2468, 0.3157], ["O", 0.5535, 0.3003, 0.7864], ["O", 0.2991, 0.8672, 0.991], ["O", 0.9227, 0.0459, 0.6859], ["O", 0.8599, 0.4829, 0.4724], ["O", 0.585, 0.5928, 0.2336], ["Nb", 0.1018, 0.2953, 0.1399], ["Nb", 0.0144, 0.5738, 0.032], ["Nb", 0.9363, 0.0978, 0.0701], ["O", 0.6581, 0.6061, 0.4559], ["O", 0.9316, 0.9537, 0.0161], ["Nb", 0.7877, 0.1265, 0.5758], ["O", 0.0972, 0.3096, 0.2986], ["O", 0.51, 0.8377, 0.8847], ["Nb", 0.3666, 0.1689, 0.519], ["O", 0.5344, 0.9096, 0.0996], ["Nb", 0.4387, 0.1914, 0.7787], ["O", 0.9312, 0.6133, 0.8924], ["O", 0.0054, 0.6605, 0.431], ["Nb", 0.6785, 0.4066, 0.7588], ["O", 0.0148, 0.5117, 0.6865], ["O", 0.6543, 0.5401, 0.8301], ["Nb", 0.3241, 0.8549, 0.3971], ["O", 0.3787, 0.0213, 0.8212], ["O", 0.3014, 0.8072, 0.5454], ["O", 0.7779, 0.002, 0.8579], ["O", 0.2625, 0.2863, 0.1312], ["O", 0.3215, 0.0077, 0.5056], ["O", 0.4538, 0.3939, 0.0144], ["Si", 0.1632, 0.3319, 0.4231], ["O", 0.6119, 0.4445, 0.6111], ["O", 0.7433, 0.319, 0.9109], ["O", 0.848, 0.6581, 0.6223], ["Nb", 0.3444, 0.5509, 0.3405], ["Si", 0.5838, 0.4873, 0.4821], ["Nb", 0.4291, 0.9488, 0.965], ["O", 0.4577, 0.521, 0.4544], ["O", 0.9602, 0.1395, 0.8989], ["O", 0.5657, 0.1009, 0.8948], ["O", 0.1902, 0.8449, 0.3116], ["O", 0.5957, 0.7912, 0.3391]]}, "run_times": ["r²SCAN and HSE06 on the channel's crystal in our DFT code (8 atoms): 8 s on 16 vCPUs (Intel Xeon).", "melt and quench of the insulator on the channel with PET-MAD, 10 runs (273 atoms): 707 to 6,303 s each on 16 vCPUs (AMD EPYC, Intel Xeon).", "r²SCAN relaxation of the stack in our DFT code, 10 runs (369 atoms): 244 to 943 s each on 16 vCPUs (AMD EPYC, Intel Xeon).", "melt, quench and vibrations of the glass with PET-MAD, on its energy's gradient, 6 runs (100 atoms): 3,051 to 4,441 s each on 4 vCPUs (AMD EPYC).", "r²SCAN relaxation of the glass in our DFT code, 6 runs (100 atoms): 142 to 610 s each on 16 vCPUs (AMD EPYC, Intel Xeon).", "levels of the glass in our DFT code, once with HSE06 and twice with dielectric-dependent PBE0, 6 runs (100 atoms): 265 to 625 s each on 16 vCPUs (AMD EPYC, Intel Xeon)."]}